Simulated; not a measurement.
{"formula": "Tl3LaY2Te6", "space_group": "C2/m", "property": "band gap", "method": {"name": "HSE06, without phonons or spin–orbit coupling, but for the values that name the coupling", "program": "dft", "known_error": "In our tests on 150 semiconductors to which it gave 1 to 4 eV, HSE06 missed the measured gap by 0.3 eV on average, and was up to about 1 eV too narrow in ionic ones."}, "notes": ["The change that spin–orbit coupling makes to the gap is from HSE06 made self-consistent with it.", "In our tests on 16 gaps under 4 eV, HSE06 with the coupling was 0.2 eV narrower than measured on average, and it can be 1 eV narrower in an ionic crystal.", "Coordinates of k are in the reciprocal axes of the conventional cell."], "structure": {"cell": {"a": 7.776, "b": 13.458, "c": 8.474, "beta": 107.8}, "sites": [["Tl", "2a", 0, 0, 0], ["Tl", "4g", 0, 0.337, 0], ["La", "2d", 0, 0.5, 0.5], ["Y", "4h", 0, 0.1672, 0.5], ["Te", "4i", 0.2272, 0, 0.7165], ["Te", "8j", 0.2459, 0.3276, 0.7202]], "relaxed_in": "r²SCAN+rVV10", "starting_structure": "a calculated one from the Alexandria database"}, "values": {"band_gap_eV": 1.11, "gap_type": "indirect", "valence_top_at": "zone-boundary point k = (0, 0, 0.5)", "conduction_bottom_at": "zone-boundary point k = (0.5, 0.5, −0.5)", "least_direct_gap_eV": 1.82, "least_direct_gap_at": "zone-boundary point k = (0, 0, 0.5)", "band_gap_with_spin_orbit_eV": 1.0, "least_direct_gap_with_spin_orbit_eV": 1.59}, "ground_state": {"method": "r²SCAN+rVV10", "program": "dft", "energy_above_hull_meV_per_atom": 3, "band_gap_eV": 0.92, "band_gap_with_spin_orbit_eV": 0.82, "magnetic_order": "none"}, "run_times": {"this_property": ["HSE06 single point with band energies (12 atoms, 36 k-points, bands at 4 k-points): 30 s on 32 vCPUs (Intel Xeon).", "HSE06 single point with band energies (12 atoms, 12 k-points, bands at 2 k-points): 29 s on 16 vCPUs (Intel Xeon).", "HSE06+SOC single point with band energies (12 atoms, 12 k-points, bands at 2 k-points): 1.7 min on 32 vCPUs (Intel Xeon).", "Together these used 79 vCPU-minutes."]}}